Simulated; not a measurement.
{"formula": "Mn2SnS4", "space_group": "Cmmm", "property": "Mössbauer parameters", "of": {"nucleus": "119Sn"}, "method": {"name": "r²SCAN", "program": "dft", "known_error": "In our tests its isomer shifts missed 27 measured ones by 0.12 mm/s on average, and its splittings were typically a quarter off, and too large for tin(II)."}, "notes": ["The parameters are for atoms at rest. The splitting has the sign of eQVzz, for the excited nucleus's tabulated quadrupole moment Q of −132 mb (Stone, IAEA, INDC(NDS)-0833, 2021).", "The hyperfine field rests on the calculated magnetic order, leaves out its orbital and dipolar parts, and isn't given as a value. At Sb in Pd₂MnSb it was 15% too large (Phys. Rev. C 13, OSTI 7362589).", "The isomer shift is against CaSnO₃ or SnO₂, from the density at the nucleus by a straight line that is fitted to measured shifts. How well it ranks similar crystals hasn't been tested.", "Spin–orbit coupling is left out, which can move the gradients at and beside Sn. In our tests it moved some heavy elements' by next to nothing, and Bi's in Bi₂Se₃ by over half.", "The gradients are those of the magnetic state, whose order, uneven filling of the orbitals or slight distortion can give a site a gradient or an asymmetry that the structure's symmetry forbids.", "The remaining notes are on the crystal's structure and ground state.", "r²SCAN can choose the wrong magnetic order, or give one to a crystal that really has none."], "caution": "The crystal's structure or ground state is in some doubt; see the notes after the results.", "structure": {"cell": {"a": 7.362, "b": 10.432, "c": 3.666}, "sites": [["Mn", "4e", 0.25, 0.25, 0], ["Sn", "2c", 0.5, 0, 0.5], ["S", "4g", 0.2564, 0, 0], ["S", "4j", 0, 0.2559, 0.5]], "relaxed_in": "r²SCAN", "starting_structure": "a calculated one from the Materials Project"}, "values": {"sites": {"Sn": {"isomer_shift_mm_per_s": 1.11, "quadrupole_splitting_mm_per_s": -0.09, "Vzz_1e21_V_per_m2": 1.03, "asymmetry": 0.5, "Vzz_axis": "along a", "contact_hyperfine_field_T": null}}}, "ground_state": {"method": "r²SCAN", "program": "dft", "energy_above_hull_meV_per_atom": 19, "magnetic_order": "antiferromagnetic"}, "notes_on_the_results": {"notes": ["At Sn the calculation gives a contact hyperfine field of zero.", "By Löwdin's projections, Sn's valence shell holds 1.17 s and 2.03 p electrons, of which the p orbital along the axis of Vzz holds 0.67 electrons, and the two across it 0.68 each on average. These counts move charge from anions to cations, so they compare only between sites with like neighbours, and to about 0.03 electron. So small an imbalance says little about the gradient. In a few test crystals an s electron was worth about +3.6 mm/s of shift, and a p electron −0.4.", "The remaining notes are on the crystal's structure and ground state.", "Without a U, the gap in r²SCAN of a compound with moments on an open d shell can be several times too narrow."]}, "run_times": {"this_property": ["r²SCAN single point with electric field gradients (7 atoms, 250 k-points, spin-polarised): 19 s on 4 vCPUs (AMD EPYC).", "r²SCAN single point (7 atoms, 250 k-points, spin-polarised): 24 s on 4 vCPUs (AMD EPYC).", "Together these used 2.9 vCPU-minutes."]}}